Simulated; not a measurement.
{"formula": "C6H14O6", "space_group": "P2_1", "property": "relaxed structure and formation energy", "method": {"name": "r²SCAN+rVV10", "program": "dft", "known_error": "On molecular and organic crystals with hydrogen in our tests, none with a Hubbard U, it put 14 formation energies 0.1 eV per atom below their measured enthalpies, and made volumes 5% too small, on average. Its competing phases and elements may have used any of our builds. Put on one zero, their energies agreed within 0.13 meV per atom in nine of ten, but about one magnetic run in fifty ended in another state."}, "notes": ["The hull is built from a list of measured and predicted phases of these elements, in the same method. Most of those were relaxed by a learned potential and then loosely by DFT, which in a few left the potential's cell as it was.", "The formation energy leaves out zero-point energy, which matters with so much hydrogen.", "The cohesive energy is relative to free atoms, and not to free molecules.", "An organic compound can lie far above the hull and still keep, since its bonds change only over high barriers.", "The groups are judged by their atoms' distances, and leave out bonds to metals.", "A label such as C1 counts that element's sites, in the structure's order.", "The formation energy is relative to graphite, H₂ molecules and O₂ molecules.", "Our list of phases has no other structure of this formula, so none was compared.", "In a crystal of molecules, the gap in r²SCAN+rVV10 was typically 35 to 45% narrower than by G₀W₀ in our tests."], "structure": {"cell": {"a": 4.826, "b": 18.212, "c": 4.911, "beta": 118.12}, "sites": [["C", "2a", 0.0824, 0, 0.3153], ["C", "2a", 0.0812, 0.1392, 0.3671], ["C", "2a", 0.1251, 0.8615, 0.3388], ["C", "2a", 0.2455, 0.2104, 0.3669], ["C", "2a", 0.2545, 0.0721, 0.3358], ["C", "2a", 0.2836, 0.9332, 0.3357], ["H", "2a", 0.0831, 0.1359, 0.5911], ["H", "2a", 0.1306, 0.4986, 0.9085], ["H", "2a", 0.1432, 0.9757, 0.742], ["H", "2a", 0.1258, 0.8563, 0.5619], ["H", "2a", 0.1054, 0.2564, 0.3783], ["H", "2a", 0.2368, 0.3069, 0.978], ["H", "2a", 0.2633, 0.8162, 0.318], ["H", "2a", 0.2798, 0.6175, 0.0577], ["H", "2a", 0.2777, 0.0772, 0.1247], ["H", "2a", 0.2918, 0.5457, 0.4478], ["H", "2a", 0.462, 0.1927, 0.1171], ["H", "2a", 0.4761, 0.2121, 0.5723], ["H", "2a", 0.5052, 0.9356, 0.5527], ["H", "2a", 0.53, 0.9067, 0.116], ["O", "2a", 0.0192, 0.4953, 0.4576], ["O", "2a", 0.1874, 0.3585, 0.9086], ["O", "2a", 0.24, 0.6403, 0.861], ["O", "2a", 0.2758, 0.2201, 0.0939], ["O", "2a", 0.348, 0.9376, 0.082], ["O", "2a", 0.4423, 0.5733, 0.4027]], "relaxed_in": "r²SCAN+rVV10", "before_relaxation": {"source": "a measured one from the Crystallography Open Database", "space_group": "P2_1", "cell": {"a": 4.899, "b": 18.268, "c": 5.043, "beta": 118.39}, "sites": [["C", "2a", 0.0824, 0, 0.3234], ["C", "2a", 0.0827, 0.1393, 0.3656], ["C", "2a", 0.1219, 0.8616, 0.3479], ["C", "2a", 0.243, 0.2104, 0.3624], ["C", "2a", 0.2519, 0.0719, 0.3388], ["C", "2a", 0.2779, 0.933, 0.3433], ["H", "2a", 0.0862, 0.1363, 0.5652], ["H", "2a", 0.1092, 0.4984, 0.8768], ["H", "2a", 0.115, 0.9782, 0.71], ["H", "2a", 0.1203, 0.8569, 0.5428], ["H", "2a", 0.1226, 0.2521, 0.3784], ["H", "2a", 0.232, 0.3153, 0.971], ["H", "2a", 0.2423, 0.8201, 0.3304], ["H", "2a", 0.27, 0.6203, 0.021], ["H", "2a", 0.2754, 0.0765, 0.1531], ["H", "2a", 0.299, 0.5514, 0.431], ["H", "2a", 0.422, 0.196, 0.119], ["H", "2a", 0.4516, 0.2117, 0.5408], ["H", "2a", 0.4808, 0.9366, 0.5324], ["H", "2a", 0.483, 0.9069, 0.117], ["O", "2a", 0.0121, 0.497, 0.4501], ["O", "2a", 0.1896, 0.3582, 0.8932], ["O", "2a", 0.2363, 0.64, 0.8615], ["O", "2a", 0.2743, 0.219, 0.0959], ["O", "2a", 0.3354, 0.9362, 0.0911], ["O", "2a", 0.447, 0.5733, 0.4025]]}}, "values": {"formation_energy_eV_per_atom": -0.585, "energy_above_hull_meV_per_atom": 179, "cohesive_energy_eV_per_atom": 4.28, "band_gap_eV": 5.84, "gap_is_direct": false, "least_direct_gap_eV": 6.02, "density_g_per_cm3": 1.59, "volume_Å3_per_atom": 7.32, "magnetic_order": "none", "covalent_groups_of_non_metals_per_formula_unit": {"C6H14O6": 1}, "dimensions_of_bonding": 0, "is_polar": true, "nearest_neighbours_Å": {"H–O": 0.98, "C–H": 1.09}, "neighbours": {"C1, C2, C5 and C6": "1 H at 1.10 Å, 1 O at 1.42 Å and 2 C at 1.52 to 1.53 Å", "C3 and C4": "2 H at 1.09 to 1.10 Å (108° apart), 1 O at 1.42 to 1.43 Å and 1 C at 1.52 Å (O–C–C 111 to 113°)", "H1, H2, H4, H5, H7, H9, H12 and H13": "1 C at 1.09 to 1.10 Å", "H3, H6, H8, H10, H11 and H14": "1 O at 0.98 to 0.99 Å, facing 1 O at 1.62 to 1.70 Å (O–H···O 165 to 175°)", "O1, O2, O3, O4, O5 and O6": "1 H at 0.98 to 0.99 Å and 1 C at 1.42 to 1.43 Å"}, "lowest_mixture_of_other_formulas": [{"formula": "H2O", "space_group": "R-3", "share_of_atoms": 0.692, "formation_energy_eV_per_atom": -1.067, "structure_is_from": "the Materials Project"}, {"formula": "C", "share_of_atoms": 0.211}, {"formula": "CH4", "space_group": "I-43m", "share_of_atoms": 0.096, "formation_energy_eV_per_atom": -0.258, "structure_is_from": "the Materials Project"}], "energy_above_that_mixture_meV_per_atom": 179}, "measured": ["Measured at 100 K: a = 4.899 Å, b = 18.268 Å, c = 5.043 Å and β = 118.39° (Fronczek et al., Acta Crystallographica C, 2003; COD 2013642). The relaxed volume is 4.1% smaller. In the measured cell, the relaxed fractional coordinates put every atom but H within 0.10 Å of its measured place, and every H within 0.24 Å. A measured place of H is often rough, above all where it was found with X-rays, which hardly see H and put it too near the atom that it is bonded to.", "Measured: volume 7.64 Å³/atom (100 K, diffraction)."], "notes_on_the_results": {"notes": ["DFT reaches this structure both by itself and after a learned potential has taken the relaxation's first steps. No distortion of lower symmetry was looked for, except any that an order of spins or orbitals brings, so the crystal may be unstable against one.", "The strongest bonds, judged by their lengths, form separate C₆H₁₄O₆ groups, and the shortest contact between those is H–O at 1.62 Å. Between atoms other than H it is O–O at 2.60 Å.", "The relaxed crystal is itself among the listed phases, and the Materials Project or the COD lists a sample in its space group.", "No moments survive from a start with parallel spins.", "The band gap is indirect, from a point near k = (0.01, 0.03, 0.38) to a point near k = (0.06, 0, −0.03). The least direct gap lies at Γ. Here k is in the reciprocal axes of the conventional cell."]}, "run_times": {"relaxation_and_ground_state": ["The learned potential PET-MAD, first guess at the structure, which DFT may not use (52 atoms): 36 s on 4 vCPUs (AMD EPYC).", "r²SCAN+rVV10 single point, 2 runs (52 atoms, 24 k-points, spin-polarised): 14 to 17 s each on 16 vCPUs (AMD EPYC).", "r²SCAN+rVV10 relaxation, 4 runs (52 atoms): from 14 s (16 k-points, 8 steps) to 24 s (24 k-points, 10 steps) on 16 vCPUs (AMD EPYC), summing to 78 s.", "r²SCAN+rVV10 single point with band energies, 3 runs (52 atoms, 24 k-points): from 12 s (bands at 27 k-points) to 20 s (bands at 68 k-points) on 16 vCPUs (AMD EPYC), summing to 45 s.", "Together these used 43 vCPU-minutes."]}}